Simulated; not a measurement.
{"formula": "V3Ni20B6", "space_group": "Fm-3m", "property": "orbital make-up of the electronic states", "method": {"name": "r²SCAN, with Löwdin's projections of the states", "program": "our DFT code", "known_error": "In our tests on 61 crystals, our DFT code and VASP agreed within 0.05 eV on a centre and 1 point on a share nine times in ten, but another choice of orbitals often changes a share by 10 to 60% of itself, and typically moves a centre by 0.1 eV, or by 0.3 for an early metal's d and 0.7 for a metal's p."}, "notes": ["Our DFT code projects the states on free atoms' orbitals, made orthogonal by Löwdin's method, and our own script averages over energy, so counts and shares are approximate.", "A shell's centre is the mean energy of the middle 80% of its filled states, over all its element's atoms, and its marks are the means around their 10% and 90% points. Its count includes its share of the bonds, so a formally empty shell has one too.", "Energies are from the Fermi level, and states are counted down to −12 eV, or −17 for V 3d and B 2p. A shell may have gaps between its marks, so its centre is a mean and needn't be a level. Weight in a distant band can pull a mark far out, and the centre too.", "Densities of states are of both spins, and are converged to about 5%, except beside narrow peaks and in dips. Those at the Fermi level are averaged over about 0.1 eV, so beside a steep edge they take in its tail.", "The rest of the states lies in shells that aren't named, such as most elements' outer s, or in no orbital, as between the atoms. Most metals' empty p shells aren't projected on, so their neighbours' counts and shares take in part of that weight."], "caution": "The crystal's structure or ground state is in some doubt; see the notes after the results.", "values": {"filled_shells": {"V 3d": {"electrons_per_atom": 3.9, "centre_eV": -2.55, "lower_mark_eV": -4.8, "upper_mark_eV": -0.4}, "Ni 3d": {"electrons_per_atom": 8.8, "centre_eV": -2.43, "lower_mark_eV": -4.5, "upper_mark_eV": -0.8}, "B 2p": {"electrons_per_atom": 2.9, "centre_eV": -4.96, "lower_mark_eV": -6.9, "upper_mark_eV": -2.2}}, "states_at_the_fermi_level_per_eV_per_atom": 0.72, "mean_states_per_eV_per_atom_in_ranges_from_the_fermi_level": {"−1.5 to 0 eV": 1.35, "−0.3 to 0 eV": 0.74, "0 to 0.3 eV": 0.62, "0 to 1.5 eV": 0.71}, "shares_at_the_fermi_level_percent": {"Ni 3d": 65, "V 3d": 21, "B 2p": 6, "the rest": 8}, "states_at_the_fermi_level_per_eV_per_atom_of_its_element": {"V 3d": 1.46, "Ni 3d": 0.68, "B 2p": 0.22}}, "structure": {"cell": {"a": 10.363}, "sites": [["V", "4a", 0, 0, 0], ["V", "8c", 0.25, 0.25, 0.25], ["Ni", "32f", 0.3814, 0.3814, 0.3814], ["Ni", "48h", 0, 0.1701, 0.1701], ["B", "24e", 0.2689, 0, 0]], "relaxed_in": "r²SCAN", "starting_structure": "a calculated one from the Materials Project"}, "ground_state": {"method": "r²SCAN", "program": "our DFT code", "energy_above_hull_meV_per_atom": 0, "magnetic_order": "ferromagnetic", "kind_of_order_is_decided_in_this_method": false}, "notes_on_the_results": {"notes": ["Within 1.5 eV of the Fermi level the density of states, per eV and atom and averaged over about 0.1 eV, is highest (2.28) at −1.35 eV. It stays above half of that from −1.93 to −0.53 eV, which reaches beyond those 1.5 eV. Within 1.5 eV of the Fermi level it is lowest (0.45) at the upper end of that range.", "The remaining notes are on the crystal's structure and ground state.", "The magnetic order is undecided, since the lowest states are too close to rank with confidence. DFT often gives a metal weak moments that the real one lacks, so this one's may not be real."]}, "run_times": {"this_property": ["Our DFT code, r²SCAN single point with density of states, 2 runs (29 atoms, 11×11×11 k-mesh for the density of states, spin-polarised): 1.7 min (6×6×6 k-mesh) and 2.7 min (9×9×9 k-mesh) on 16 vCPUs (AMD EPYC)."]}}